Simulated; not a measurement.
{"formula": "Ba2ZnPtO6", "space_group": "Fm-3m", "property": "magnetic ordering temperature, exchange couplings and magnons", "method": {"name": "r²SCAN linear response, with a classical Monte Carlo", "program": "The DFT code and UppASD 6.0.2"}, "notes": ["These values belong to the calculated collinear order, which may well not be the real one, and another order would have others.", "The spins are turned slightly, with all the electrons free to relax, and the energy is mapped on E = −Σ J e·e over pairs of unit vectors, so a positive J favours parallel spins.", "The Curie–Weiss temperature is much rougher than an ordering temperature, and can have the wrong sign where couplings compete.", "A coupling's neighbours are the number of such pairs that an atom of its first site has, on average.", "The values leave out spin–orbit coupling.", "The remaining notes are on the crystal's structure and ground state.", "Without a U, r²SCAN can turn an insulating oxide or halide with moments into a metal.", "The magnetic orders were compared without spin–orbit coupling, which is strong on Pt, and can change which is lowest.", "r²SCAN can give a metal moments that are too large, or that the real one lacks, and can choose the wrong order."], "caution": "Some of these results are doubtful; see the notes after them.", "structure": {"cell": {"a": 8.1}, "sites": [["Ba", "8c", 0.25, 0.25, 0.25], ["Zn", "4a", 0, 0, 0], ["Pt", "4b", 0.5, 0.5, 0.5], ["O", "24e", 0.2575, 0, 0]], "relaxed_in": "r²SCAN", "starting_structure": "a calculated one from the Alexandria database"}, "values": {"curie_temperature_K": 217, "mean_field_temperature_K": 287, "curie_weiss_temperature_K": 287, "model_keeps_the_order": true, "magnon_bandwidth_meV": 106, "spin_wave_stiffness_meV_Å2": 323, "exchange_stiffness_pJ_per_m": 1.9, "mean_spins_with_what_they_induce_μB": {"Pt": 2.0}, "chief_couplings": [{"pair": "Pt–Pt", "distance_Å": 5.73, "neighbours": 12, "J_meV": 6.92}, {"pair": "Pt–Pt", "distance_Å": 8.1, "neighbours": 6, "J_meV": -0.91}, {"pair": "Pt–Pt", "distance_Å": 9.92, "neighbours": 24, "J_meV": -0.08}]}, "ground_state": {"method": "r²SCAN", "program": "dft", "energy_above_hull_meV_per_atom": 27, "magnetic_order": "ferromagnetic"}, "notes_on_the_results": {"notes": ["An oxide or a halide without a gap is often a false metal, whose couplings can be far from the real crystal's.", "In this calculation it is a metal. The moment on O (0.20 μB) counts as induced, and not as a spin. Induced moments are by Hirshfeld's partitioning.", "All of one atom's couplings add up to: Pt +74.1 meV. The model fades them out between 12 and 24 Å, and each sum is of the faded ones, though the chief couplings are given whole.", "In the model this order is stable against every small turn, so no spiral, canting or other order lies lower.", "The magnons are from linear spin-wave theory without anisotropy. The higher magnons would be broadened by the electrons' spin flips.", "The response is on a k-mesh of 729 points, with a smearing of 0.1 eV.", "A metal's distant couplings converge slowly. In our test on 142 metals of up to 16 atoms, by the force theorem, a k-mesh 1.5 times as fine, with the couplings faded out by 36 Å, changed the mean-field temperature by a median 1%. It changed those stiffnesses and magnon speeds that we would give as values by a median 3%, and one in ten by over 14%, and it reversed the order's stability against small turns in 9 of the metals.", "The remaining notes are on the crystal's structure and ground state.", "By the formula's charges, its Pt has four 5d electrons, and in an octahedron spin–orbit coupling usually leaves such an ion with no moment (J = 0). So the real crystal may well have no moments on Pt, and no order of them. In our tests K₂OsBr₆ and Ba₂YIrO₆ kept their moments even with the coupling, though both are really non-magnetic (Warzanowski et al., doi:10.1103/PhysRevB.108.125120, 2023; and Hammerath et al., arXiv:1707.06027, 2017)."]}, "run_times": {"this_property": ["r²SCAN single point (10 atoms, 5×5×5 k-mesh, spin-polarised, light settings): 17 s on 4 vCPUs (Intel Xeon).", "r²SCAN single point with exchange couplings (10 atoms, 9×9×9 k-mesh, spin-polarised): 5.1 min on 4 vCPUs (Intel Xeon).", "UppASD, classical Heisenberg Monte Carlo temperature scan with the model's ground state and spin waves (1 spin and 214 couplings per cell, supercells of some thousands of spins): 3.2 min on 2 vCPUs (AMD EPYC).", "Together these used 28 vCPU-minutes."]}}